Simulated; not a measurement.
{"property": "capture of carriers at a defect's level", "host": "α-Al₂O₃", "formula": "Al2O3", "space_group": "R-3c", "defect": "a vacancy of O next to an interstitial H", "symbol": "v_O–H_i", "level": "(-1/-2)", "series": ["Capture at the levels of v_O–H_i in α-Al₂O₃", "Capture at the (-1/-2) level of v_O in α-Al₂O₃, alone and with a neighbouring defect", "Capture at the (-1/-2) level of H_i in α-Al₂O₃, alone and with a neighbouring defect"], "method": "Every value is calculated by DFT, and not measured, in our plane-wave PAW DFT code. Each is under its method's name: the screened hybrid HSE06; DD-r²SCAN, which is r²SCAN with a share of 1/ε∞ = 0.322 of unscreened exact exchange; the middle-range hybrid HISS; or plain r²SCAN, whose gap is too narrow. The cell has 190 sites, on r²SCAN's lattice, with one mean-value k-point and smooth cutoffs centred on 510 eV (HSE06 and HISS) and 540 eV (DD-r²SCAN and r²SCAN). Each charge's start came from a search of many sites, shapes and spins in r²SCAN and HSE06, on an earlier build. HSE06 relaxed those starts. To find two states that a downhill path joins, one charge's structure is then given the other charge and relaxed. Each method relaxed both states at those spins, and followed each along the line through the minima, with closed shells kept unpolarised. Lower electronic states were searched for at both minima's structures, and not at the other points. The points take a looser SCF tolerance than the default, which moved a test's energy by under 0.2 meV. Where the carrier leaves its orbital on the defect, the difference of the two curves is extended as a straight line. Levels have Kumagai and Oba's correction (Phys. Rev. B 89, 195205), and count from that method's own band edges. The ions beyond the cell are added, as a second vibration that a point charge displaces, to the relaxation energies, Huang–Rhys factors, light, barriers and cross-sections. Cross-sections follow Alkauskas, Yan and Van de Walle (Phys. Rev. B 90, 075202), on each method's anharmonic curves. All take HSE06's electron–phonon coupling with the bands within 26 meV of the edge, uncorrected for the cell's charge, and a point charge's Sommerfeld factor at HSE06's harmonic mean mass. That analysis is by our own code. There is no spin–orbit coupling, dispersion term, vibrational entropy or narrowing of the gap by vibrations.", "lab_check": {"result": "This kind missed most of the marks that were set before it was compared with measurements. Only its levels passed. The figures are HSE06's, mostly for Si, Ge and GaN, and no gate oxide or silicon nitride was checked.", "levels": "Passed in HSE06 and DD-r²SCAN, and missed in the other two. 55 of 57 were found, and missed by 0.13 eV on average (10% of the gap), and by up to 0.67. DD-r²SCAN's missed by 0.13, HISS's by 0.18 and r²SCAN's by 0.28. Differences within a host missed by 0.14 eV, which is 90% of their mean size, though those over 0.2 eV had the right sign in 93% of pairs. The only three in oxides (Ga₂O₃ and ZnO) were all about 0.4 eV too shallow (34 to 71% of their depth). HSE06's gaps of GaN and AlN are 8% too narrow, and the other hybrids' 5 to 16% too wide. Oxides' gaps may be further off.", "relaxation_energies": "Missed. 20 were too large by 0.17 eV on average (53% of the measured mean), as an offset and not a factor, and the other hybrids' were larger still. In GaN about 0.07 eV of that comes from how the measured ones are defined. Changes within a host were good to 28%, and those over 0.1 eV had the right sign in 96% of pairs. Ten phonon energies were 37% too low, largely as they leave out the ions beyond the cell.", "light": "Missed. All 16 energies were too low, by 0.45 eV on average (17%; DD-r²SCAN's missed by 12% and HISS's by 11%) and by up to 1.3 in ZnO, though changes over 0.2 eV within a host all had the right sign. Ten widths in GaN were within 11% on average, but their order was unreliable.", "cross_sections": "Missed badly. 30 of 44 got a value. The 16 that release under three times their relaxation energy were off by a median factor of 10, and by up to 10⁵. The other 14 were off by a median factor of about 6,000, and by up to 10¹⁰ or more, nearly all too low, as were all 7 at attractive centres.", "barriers": "Missed. The cross-sections' own had a value for only 11, which missed by 0.02 eV on average, or as much as their size. Of the 16 classical barriers on the curves, 8 were under 0.1 eV, and the rest were 0.12 to 2.3 eV. So a high barrier or a small cross-section here doesn't show that the real capture is slow."}, "known_error": "A random sample, of 69 levels of 25 defects, was repeated in HSE06 in a cell about twice as large, at one k-point. In gaps over 2 eV the levels moved by 0.3% of the gap on average, the relaxation energies by 1.5% of their mean and the barriers by 5% of theirs. In narrower gaps those were 1.3%, 7% and 27%, the last mostly in a few cases. Cross-sections typically moved under twofold, but at worst by over 10⁵ (in Ge). By the later, fuller set of those repeats, about one in nine distances between the minima, and one in seven Huang–Rhys factors, moved by 10% or more. Searching 26 crossings in all coordinates changed their barriers by about 20% of their mean, and lowered 5 by over 0.1 eV. In a small cell, VASP's HSE06 repeated 172 sums of the two relaxation energies to 0.3% of their mean in the wider gaps, and to 0.5% in the narrower. In one more it ended in another electronic state, and was 55% higher. A barrier that rests on an extended curve is rough. Searching 61 defects again, with three times the random moves, found a lower state at 7 of their 183 stable charges (4%).", "definitions": "Q is the mass-weighted distance along the straight line from the higher charge's minimum (x = 0) to the lower's (x = 1). A charge's relaxation energy is its energy at the other's structure above its own minimum. Its phonon energy is from the cell's curvature along Q about that minimum, and its Huang–Rhys factor counts the phonons in its relaxation. A barrier on the curves is the least classical energy at which the two states meet, with the carrier at its band's edge. Tunnelling or a crossing off the line can make a real activation energy far lower, and a repulsive centre's field adds to it. Marcus's is (released − λ)²/4λ, for the mean relaxation energy λ, where the two are within twofold. A capture is inverted if it releases more than the final charge's relaxation energy. Light's energies are vertical ones, between the level and that band's edge. They're given where they lie in the gap and both charges keep the carrier on the defect, and don't show that it glows. A width is at half height, for a Gaussian. It takes one vibration along the line for all those in the cell, and so is narrower than they would give wherever soft and stiff ones both take part. A cross-section is for direct capture by many phonons alone, into one final structure, and is the coefficient over √(3kT/m), with the density-of-states mass. It leaves out capture through excited or hydrogen-like states, other vibrations, Auger capture and light, so a real one can be far larger. The carrier is taken to be in its band, though many oxides trap holes by themselves. A host's atom between the sites, with an empty site beside it, has sometimes just swung aside by about 1 Å, with its bonds whole. A small v is a vacancy.", "notes_with_values_in_HSE06_unless_they_name_another_method": ["Some of these results are doubtful; see the notes after them."], "band_gap_eV": {"HSE06": 8.11, "DD-r²SCAN": 10.15, "HISS": 9.45, "r²SCAN": 7.15}, "level_above_valence_band_eV": {"HSE06": 7.78, "DD-r²SCAN": 8.91, "HISS": 8.56, "r²SCAN": 6.96}, "distance_between_the_minima_u½Å": {"HSE06": 2.68, "DD-r²SCAN": 2.83, "HISS": 2.78, "r²SCAN": 2.62}, "longest_move_of_an_atom_Å": {"HSE06": 0.38, "DD-r²SCAN": 0.41, "HISS": 0.4, "r²SCAN": 0.37}, "part_of_each_relaxation_energy_from_ions_beyond_the_cell_eV": 0.39, "states": [{"charge": -1, "net_spin_μB": 0, "structure_in_HSE06": "One H lies between the sites, with 2 Al at 1.53 to 1.80 Å. A 4-fold site of O is empty, 1.19 Å from the H.", "relaxation_energy_eV": {"HSE06": 1.76, "DD-r²SCAN": 1.87, "HISS": 1.88, "r²SCAN": 1.75}, "phonon_energy_meV": {"HSE06": 42, "DD-r²SCAN": 41, "HISS": 42, "r²SCAN": 43}, "Huang_Rhys_factor": {"HSE06": 36.0, "DD-r²SCAN": 39.0, "HISS": 39.0, "r²SCAN": 35.0}}, {"charge": -2, "net_spin_μB": 1, "structure_in_HSE06": "One H lies between the sites, with 2 Al at 1.62 to 1.71 Å. A 4-fold site of O is empty, 1.24 Å from the H. Of the host's other atoms, these have drawn together: Al–Al from 3.22 to 2.58 Å and Al–Al from 3.50 to 2.63 Å. Of the host's other atoms, these have drawn apart: O–Al from 1.97 to 2.94 Å.", "relaxation_is_a_rough_one_from_an_extended_curve_in": "HSE06, HISS and r²SCAN", "relaxation_energy_eV": {"HSE06": 1.71, "DD-r²SCAN": 1.9, "HISS": 1.95, "r²SCAN": 1.79}, "phonon_energy_meV": {"HSE06": 43, "DD-r²SCAN": 44, "HISS": 44, "r²SCAN": 44}, "Huang_Rhys_factor": {"HSE06": 34.0, "DD-r²SCAN": 38.0, "HISS": 39.0, "r²SCAN": 35.0}}], "electron_capture": {"reaction": "v_O–H_i(-1) + e⁻ → v_O–H_i(-2)", "centre": "repulsive", "energy_released_eV": {"HSE06": 0.33, "DD-r²SCAN": 1.23, "HISS": 0.88, "r²SCAN": 0.19}, "barrier_rests_on_an_extended_curve_in": "r²SCAN", "barrier_on_the_curves_eV": {"DD-r²SCAN": 0.07}, "Marcus's_barrier_eV": {"HSE06": 0.28, "DD-r²SCAN": 0.06, "HISS": 0.14, "r²SCAN": 0.35}, "absorbed_light_that_frees_the_carrier_eV": {"HSE06": 2.09, "DD-r²SCAN": 3.11, "HISS": 2.76, "r²SCAN": 1.94}, "direct_multiphonon_cross_section_at_300_K_cm²": {"HSE06": 7.4e-22, "DD-r²SCAN": 5.1e-18, "HISS": 2.5e-19, "r²SCAN": 7.2e-23}, "its_range_among_the_hybrids_in_decades": 3.8, "in_HSE06": {"coupling_eV_per_u½Å": 0.026, "coupling_taken_at": "v_O–H_i(-2)", "Sommerfeld_factor_at_300_K": 0.011, "coefficient_at_300_K_cm³_per_s": 1.4e-14, "cross_section_cm²": {"150 K": 1.3e-24, "450 K": 1.9e-20}, "its_activation_energy_near_300_K_eV": 0.23}}, "hole_capture": {"reaction": "v_O–H_i(-2) + h⁺ → v_O–H_i(-1)", "centre": "attractive", "energy_released_eV": {"HSE06": 7.78, "DD-r²SCAN": 8.91, "HISS": 8.56, "r²SCAN": 6.96}, "barrier_on_the_curves_eV": {"HSE06": "over 2.5", "DD-r²SCAN": "over 2.5", "HISS": "over 2.5", "r²SCAN": "over 2.5"}, "Marcus's_barrier_eV": {"HSE06": "over 2.5", "DD-r²SCAN": "over 2.5", "HISS": "over 2.5", "r²SCAN": "over 2.5"}, "emitted_light_eV": {"HSE06": 6.03, "DD-r²SCAN": 7.04, "HISS": 6.69, "r²SCAN": 5.21}, "its_width_at_0_K_eV": {"HSE06": 0.71, "DD-r²SCAN": 0.72, "HISS": 0.72, "r²SCAN": 0.71}, "doubts_on_the_cross_section": "In HSE06 the capture releases over three times its relaxation energy, where one vibration gives far too little, and other routes usually take over. An attractive centre often captures much faster through its hydrogen-like states.", "direct_multiphonon_cross_section_at_300_K_cm²": {"HSE06": "under 1e-24", "DD-r²SCAN": "under 1e-24", "HISS": "under 1e-24", "r²SCAN": "under 1e-24"}, "in_HSE06": {"coupling_eV_per_u½Å": 0.0082, "coupling_taken_at": "v_O–H_i(-2)", "Sommerfeld_factor_at_300_K": 31.0}}, "agreement_between_methods": {"the_level_lies": {"in the gap's upper half": "HSE06, DD-r²SCAN, HISS and r²SCAN"}, "the_lower_barrier_on_the_curves_is": {"the electron's": "HSE06, DD-r²SCAN, HISS and r²SCAN"}, "the_electron's_capture_is": {"not inverted": "HSE06, DD-r²SCAN, HISS and r²SCAN"}, "the_hole's_capture_is": {"inverted": "HSE06, DD-r²SCAN, HISS and r²SCAN"}, "range_of_λ_among_the_hybrids_as_percent_of_its_mean": 10}, "atoms_in_HSE06": {"orbital_that_takes_the_carrier": "By Löwdin's projections at x = 0.5 and one k-point, which can make like atoms differ, it has 28% on Al1 (mostly p), 18% on Al4 (mostly p), 12% on Al2 (mostly p), 7% on Al3 (mostly p) and 6% on O5 (mostly p), and 2% on the half of the atoms that is furthest from the defect.", "bonds_and_near_distances_that_change_most_Å_from_-1_to_-2": ["O5–Al1 2.123 → 2.549", "O1–Al1 2.134 → 2.531", "Al2–Al1 2.945 → 2.582", "Al3–Al1 2.955 → 2.626", "Al2–Al3 2.941 → 2.804", "Al2–H1 1.532 → 1.624", "Al1–H1 1.798 → 1.706", "O4–Al4 1.971 → 2.054", "Al2–O6 1.993 → 2.070"], "shortest_distances_between_a_vacancy's_neighbours_Å": ["Al–Al 2.55 → 2.51 (2.79 in the perfect crystal)", "Al–Al 2.55 → 2.65 (2.65 in the perfect crystal)", "Al–Al 2.94 → 2.58 (3.22 in the perfect crystal)", "Al–Al 2.95 → 2.63 (3.50 in the perfect crystal)", "Al–Al 2.94 → 2.80 (2.79 in the perfect crystal)", "Al–Al 3.70 → 3.63 (3.50 in the perfect crystal)"], "columns": "atom | place at x = 0, in Å from the defect's middle | move to x = 1, in Å | moments at x = 0 and 1, in μB", "nearest_atoms": ["H1 | -0.42 -0.36 -0.23 | 0.05 -0.02 -0.16 | 0.00 0.04", "Al1 | -0.28 1.43 -0.31 | 0.07 -0.16 0.34 | 0.00 0.26", "Al2 | -0.63 -1.15 1.07 | 0.06 0.07 -0.01 | 0.00 0.11", "Al3 | 1.83 0.41 1.48 | -0.06 -0.01 0.03 | 0.00 0.04", "Al4 | 1.94 0.43 -1.07 | -0.08 0.04 -0.07 | 0.00 0.16", "O1 | -1.25 0.48 -1.96 | -0.09 -0.03 -0.13 | 0.00 0.02", "O2 | -2.37 -1.00 0.31 | 0.04 0.01 0.00 | 0.00 0.01", "O3 | 0.23 -2.60 0.25 | 0.01 0.03 0.00 | 0.00 0.00", "O4 | 2.62 -0.90 0.22 | -0.04 0.01 0.01 | 0.00 0.01", "O5 | 0.99 1.74 -1.98 | 0.06 0.02 -0.15 | 0.00 0.07", "O6 | -1.24 0.23 2.38 | -0.09 -0.02 0.13 | 0.00 0.06"]}, "curves_in_HSE06": {"columns": "x | Q in u½Å | the cell's energy in eV above its own minimum, of v_O–H_i(-1) | of v_O–H_i(-2). Brackets mark a point that the curve leaves out, as one charge's electrons are changing their state there or before it, and a dash one that wasn't obtained.", "points": ["-1.16 | -3.12 | 2.633 | (3.737)", "-0.89 | -2.39 | 1.431 | (2.550)", "-0.61 | -1.64 | 0.626 | (1.760)", "-0.31 | -0.85 | 0.156 | (1.301)", "0.00 | 0.00 | 0.000 | (1.108)", "0.25 | 0.67 | 0.090 | 0.782", "0.50 | 1.34 | 0.352 | 0.372", "0.75 | 2.01 | 0.776 | 0.097", "1.00 | 2.68 | 1.362 | 0.000", "1.30 | 3.50 | 2.289 | 0.156", "1.59 | 4.27 | 3.402 | 0.617", "1.87 | 5.03 | 4.750 | 1.420", "2.16 | 5.79 | 6.391 | 2.623"]}, "host_crystal": {"primitive_cell_Å": ["-4.7596 0.0000 0.0000", "2.3798 -4.1219 0.0000", "-2.3798 1.3740 4.3321"], "supercell_matrix": [[-2, -3, -1], [0, 2, -1], [3, 0, -1]], "nearest_image_Å": 12.7, "means_over_directions_in_r²SCAN": {"optical_permittivity": 3.1, "static_permittivity": 10.1, "mean_longitudinal_optical_phonon_meV": 108}, "masses_of_one_band_and_valley_in_HSE06": {"electron": {"density_of_states": 0.38, "harmonic_mean": 0.38}, "hole": {"density_of_states": 2.1, "harmonic_mean": 0.9}}}, "notes_on_the_results": {"notes_with_values_in_HSE06_unless_they_name_another_method": ["v_O–H_i(-2) is never the lowest charge (a negative U), by at least 0.00 eV: -1 and -3 are equal at 7.78 eV from the valence band's edge."]}, "run_times": ["HSE06 relaxation and search for lower electronic states in our DFT code, 3 runs (190 atoms): 19 to 27 s each on one H100.", "HSE06 in our DFT code: both charges' relaxations, the points of both curves, and the searches for lower electronic states (190 atoms): 140 s on one H100.", "HSE06 relaxation of the perfect supercell, and band edges in the primitive cell, in our DFT code (190 atoms): 22 s on one H200.", "HSE06 electron–phonon couplings with the band edges in our DFT code (190 atoms): 77 s on one H100.", "DD-r²SCAN in our DFT code: both charges' relaxations, the points of both curves, and the searches for lower electronic states (190 atoms): 221 s on one H100.", "DD-r²SCAN relaxation of the perfect supercell, and band edges in the primitive cell, in our DFT code (190 atoms): 14 s on one H200.", "HISS in our DFT code: both charges' relaxations, the points of both curves, and the searches for lower electronic states (190 atoms): 181 s on one H100.", "HISS relaxation of the perfect supercell, and band edges in the primitive cell, in our DFT code (190 atoms): 28 s on one H200.", "r²SCAN in our DFT code: both charges' relaxations, the points of both curves, and the searches for lower electronic states (190 atoms): 710 s on 32 vCPUs (Intel Xeon 6975P-C).", "r²SCAN relaxation of the perfect supercell, and band edges in the primitive cell, in our DFT code (190 atoms): 12 s on 32 vCPUs (AMD EPYC)."]}